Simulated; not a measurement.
{"formula": "Mo3Si", "space_group": "Pm-3n", "property": "relaxed structure and ground state", "method": {"name": "BEEF-vdW", "program": "VASP 6.6.1", "in_general": "The crystal is relaxed with density functional theory in VASP, a plane-wave PAW code, using BEEF-vdW, a nonlocal van der Waals functional that was trained on molecules, solids and surfaces, with spin. DFT starts from a learned potential's guess (PET-MAD or PET-OMat) where that lies near the starting structure, and from the starting structure too where the guess goes far. A few collinear magnetic orders are tried wherever a moment survives, and the relaxation keeps the starting symmetry unless such an order lowers it. All this is at 0 K, for perfectly ordered crystals, without zero-point energy, spin–orbit coupling or a Hubbard U. VASP gives the energies, forces and stresses, and our own optimiser moves the atoms and the cell, with the stress corrected for the finite cutoff."}, "values": {"volume_Å3_per_atom": 14.8, "density_g_per_cm3": 8.86, "formation_energy_eV_per_atom": -0.315, "band_gap_eV": 0.0, "magnetic_order": "none"}, "structure": {"cell": {"a": 4.91}, "sites": [["Mo", "6c", 0.25, 0, 0.5], ["Si", "2a", 0, 0, 0]], "relaxed_in": "BEEF-vdW", "starting_structure": "a measured one from the Crystallography Open Database", "before_relaxation": {"space_group": "Pm-3n", "cell": {"a": 4.889}, "sites": [["Mo", "6c", 0.25, 0, 0.5], ["Si", "2a", 0, 0, 0]]}}, "measured": ["Measured at an unlisted temperature: a = 4.889 Å (Dopovidi Akademii Nauk Ukrains'koi RSR, Seriya A: Fiziko-Tekhnichni ta Matematichni Nauki, page 553, 1970; COD 1539541). The relaxed volume is 1.3% larger."], "notes_on_the_results": {"notes": ["Relaxed Mo₃Si: space group Pm-3n, 8 atoms in the primitive cell, 14.80 Å³ per atom, 8.86 g/cm³", "Neighbours: Mo has 10 Mo (2 at 2.45 and 8 at 3.01 Å) and 4 Si at 2.74 Å. Si has 12 Mo at 2.74 Å [icosahedron].", "Formation energy: −0.315 eV per atom, from bcc Mo (space group Im-3m) and Si (space group Fd-3m).", "Magnetism: no moments. No lower state came from starting with parallel spins.", "Band gap (BEEF-vdW): none, so it is a metal. The density of states at the Fermi level, averaged over about 0.1 eV, is 0.45 per eV per atom."]}, "run_times": {"this_calculation": ["VASP, BEEF-vdW single point, 4 runs (8 atoms): from 22 s (256 k-points, light settings) to 84 s (54 k-points, spin-polarised, light settings) on 16 vCPUs, summing to 3.0 min.", "The learned potential PET-OMat, finite-difference Hessian to precondition DFT's relaxation (8 atoms): 8 s on 4 vCPUs (AMD EPYC).", "VASP, BEEF-vdW relaxation (8 atoms, 256 k-points, 4 steps): 77 s on 16 vCPUs (Intel Xeon).", "VASP, BEEF-vdW single point with band energies (8 atoms, 500 k-points, bands at 72 k-points): 59 s on 16 vCPUs (Intel Xeon).", "Together these used 85 vCPU-minutes."]}}